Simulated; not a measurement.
{"molecule": "Ga(hfac)", "what": "The cross section and rate for the ionisation of (hexafluoroacetylacetonato)gallium by electrons, with its polarisability, in the gas", "formula": "C5HF6GaO2", "ligands": {"hfac": "hexafluoroacetylacetonato"}, "about": "Each species is calculated as one molecule in vacuum, in its lowest form found. Molecules are chosen to fill series, and some have never been made.", "series": ["The ions of M(hfac), in the gas", "The ions of GaX, in the gas", "The ions of GaMeₙ(hfac), in the gas"], "method": {"structure": "The lowest form found of the neutral, a singlet, from starts that the learned potential OrbMol-v2 proposed. It was relaxed in ωB97X-D3(BJ), in PySCF.", "cross_section": "The binary-encounter-Bethe (BEB) model of Kim and Rudd (Phys. Rev. A 50, 3954), a formula with no fitted constant, on the binding and kinetic energies of Hartree–Fock orbitals from PySCF 2.15.1. Those are in def2-TZVP. The level with the largest share (97%) of the orbital that ωB97X-D3(BJ)'s ion lacks is moved to ωB97M-V's vertical ionisation energy, as is any that lies above that, and the others keep Hartree–Fock's energies, which are often too deep. The rates depend strongly on those levels, so they're rougher than the peak. It's the total over all the ions that a collision gives, but leaves out excitation followed by autoionisation. Orbitals of like energies are listed together. Atoms beyond Ne have that basis uncontracted, and SBKJC core potentials, after Huo and Kim (Chem. Phys. Lett. 319, 576). Ionisation from those cores is left out.", "on_G₀W₀'s_levels": "The same sum, on ωB97X-D3(BJ)'s orbitals in that basis, with their binding energies from PySCF's G₀W₀ (density-fitted, by analytic continuation), and with no level moved. Each estimates a band of the photoelectron spectrum, without spin–orbit coupling, though beyond about 20 eV a real band often breaks up into satellites. Levels that DFT puts deeper than 40 eV only keep DFT's energies, and are marked so. A level's make-up is Löwdin's, in the free atoms' orbitals.", "dipole_and_polarisability": "ωB97M-V without its VV10 term, in PySCF, with all electrons in x2c-TZVPPall and diffuse functions. The polarisability is the electronic part alone, from the dipole in small static fields."}, "checks_against_measurements": ["On 13 measured peak cross sections of main-group molecules (etchants, CO2 and halides of Si, Ga, Ge and Sn), BEB on Hartree–Fock's levels is off by a mean of 1.54 Å² (20.6%), and it misses the limits that were set beforehand (20% in values, 50% in their differences, and 85% of those with the right sign). Its mean signed error is -9.8%, and its largest is 3.71 Å². Its differences between related molecules are 38% off, and 10 of the 11 that are clearly not zero have the right sign. On those 13, BEB on G₀W₀'s levels is off by 22.7%, and misses the limits too. On 7 more (alcohols, oxides of nitrogen and C2H2), which are too few to judge, the two are off by 12.5% and 20.6%, or 16.1% and 19.5% with a rough value for SiMe4.", "The rates, and the cross sections away from the peak, aren't checked.", "On 240 measured photoelectron bands up to 20 eV, of 50 small closed-shell molecules with no metal (matched in order), G₀W₀ is off by a mean of 0.24 eV (1.6%) and at most 1.0 eV, which passes the limit of 3% that was set beforehand. On 58 measured first bands of closed shells, many with heavy atoms, G₀W₀ is off by a mean of 0.15 eV (1.3%) and at most 0.5 eV, which passes the limit of 3% that was set beforehand. Radicals' aren't checked.", "On 16 measured polarisabilities (of hydrides, halides, three metallocenes and OsO4), ωB97M-V is off by a mean of 0.31 Å³ (3.6%), which passes the limit of 6% that was set beforehand, as do its trends. It had no case like this one, so this counts as unchecked."], "vertical_ionisation_energy_eV": {"ωB97M-V": 9.93, "PBE0-D3(BJ)": 9.69, "r²SCAN-D4": 9.58, "B2GP-PLYP-D3(BJ)": 9.82}, "Hartree–Fock_orbitals_[binding_eV,kinetic_eV,electrons]": [[9.7, 26.8, 2, "moved to the ionisation energy"], [10.7, 39.6, 2], [13.1, 68.5, 2], [14.9, 59.4, 2], [15.8, 55.1, 2], [17.0, 49.0, 2], [17.0, 60.2, 2], [17.3, 71.0, 2], [18.2, 94.6, 4], [18.7, 88.5, 8], [18.9, 60.5, 2], [19.3, 72.0, 2], [19.9, 81.7, 8], [21.4, 58.8, 2], [21.5, 66.7, 2], [23.0, 74.9, 8], [24.1, 60.6, 2], [25.1, 68.7, 2], [27.4, 68.8, 2], [28.5, 66.9, 2], [30.4, 53.3, 2], [32.0, 350.6, 10], [39.2, 71.4, 4], [45.0, 105.1, 8], [47.6, 91.1, 4], [123.2, 166.7, 6], [179.3, 88.7, 2], [309.0, 436.0, 6], [313.9, 436.5, 4], [560.7, 794.4, 4], [717.3, 1013.4, 12]], "BEB_cross_section_Å²": {"10 eV": 0.0104, "12 eV": 0.441, "15 eV": 1.24, "20 eV": 3.05, "30 eV": 7.99, "50 eV": 13.9, "70 eV": 16.4, "100 eV": 17.4, "200 eV": 15.9, "500 eV": 10.5, "1000 eV": 6.74}, "its_peak": {"eV": 108, "Å²": 17.5}, "BEB_rate_coefficient_for_Maxwellian_electrons_m³_per_s": {"kT = 2 eV": {"value": 2.2e-16, "with_the_methods'_highest_and_lowest_ionisation_energies": [2.2e-16, 2.5e-16]}, "kT = 3 eV": {"value": 1.8e-15, "with_the_methods'_highest_and_lowest_ionisation_energies": [1.8e-15, 2e-15]}, "kT = 5 eV": {"value": 1.3e-14, "with_the_methods'_highest_and_lowest_ionisation_energies": [1.3e-14, 1.3e-14]}, "kT = 10 eV": {"value": 8.1e-14, "with_the_methods'_highest_and_lowest_ionisation_energies": [8.1e-14, 8.3e-14]}}, "on_G₀W₀'s_levels": {"G₀W₀_levels_[binding_eV,kinetic_eV,electrons,make-up]": [[9.8, 34.6, 2, "64% Ga 4s"], [10.2, 44.6, 2, "57% C 2p, 38% O 2p"], [11.2, 71.5, 2, "65% O 2p, 20% C 2p"], [12.9, 61.2, 2, "55% O 2p"], [14.1, 63.5, 2, "59% O 2p, 21% C 2p"], [15.1, 75.0, 4, "55% F 2p, 20% C 2p"], [15.4, 79.2, 2, "67% F 2p"], [15.6, 96.2, 4, "99% F 2p"], [16.2, 67.6, 2, "53% F 2p, 25% C 2p"], [16.2, 87.8, 6, "89% F 2p"], [17.0, 57.0, 2, "37% F 2p, 25% C 2p"], [17.1, 79.5, 6, "84% F 2p"], [17.3, 67.3, 2, "44% O 2p, 26% C 2p"], [17.3, 83.1, 2, "95% F 2p"], [18.7, 63.5, 2, "37% C 2p, 36% F 2p"], [18.8, 56.1, 2, "39% O 2p"], [20.6, 76.2, 8, "71% F 2p"], [21.3, 61.3, 2, "42% F 2p, 36% C 2p"], [22.3, 72.4, 2, "47% F 2p, 25% C 2p"], [24.0, 71.6, 2, "35% F 2p, 22% C 2s"], [24.9, 96.9, 2, "27% C 2p, 23% C 2s"], [25.9, 59.1, 2, "46% C 2s, 29% C 2p"], [26.5, 315.6, 2, "88% Ga 3d"], [26.6, 351.7, 8, "99% Ga 3d"], [32.9, 71.8, 4, "56% O 2s"], [38.4, 105.4, 8, "82% F 2s"], [41.2, 89.4, 4, "68% F 2s, 21% C 2s"], [105.3, 165.6, 6, "100% Ga 3p", "DFT's"], [156.2, 87.9, 2, "100% Ga 3s", "DFT's"], [282.5, 435.4, 6, "99% C 1s", "DFT's"], [287.0, 435.9, 4, "100% C 1s", "DFT's"], [524.1, 793.8, 4, "100% O 1s", "DFT's"], [675.2, 1012.8, 12, "100% F 1s", "DFT's"]], "BEB_cross_section_Å²": {"10 eV": 0.0265, "12 eV": 0.538, "15 eV": 1.53, "20 eV": 4.47, "30 eV": 10.6, "50 eV": 17.3, "70 eV": 20.0, "100 eV": 21.0, "200 eV": 18.8, "500 eV": 12.3, "1000 eV": 7.87}, "its_peak": {"eV": 103, "Å²": 21.0}, "BEB_rate_coefficient_for_Maxwellian_electrons_m³_per_s": {"kT = 2 eV": 2.8e-16, "kT = 3 eV": 2.4e-15, "kT = 5 eV": 1.7e-14, "kT = 10 eV": 1.1e-13}, "agreement": "Its first level, at 9.79 eV, is 1% below ωB97M-V's vertical ionisation energy. Its peak is 20% above that on Hartree–Fock's levels, and its rate at kT = 3 eV is 33% above theirs."}, "in_ωB97M-V": {"dipole_moment_D": 0.71, "mean_polarisability_Å³": 15.8}, "atoms_in_ωB97X-D3(BJ)_Å": "Ga 0.000 0.000 0.000; F 2.852 -3.148 -3.432; C 2.125 -2.028 -3.292; F 2.888 -0.988 -3.658; F 1.083 -2.103 -4.133; C 1.620 -1.825 -1.844; O 0.928 -0.784 -1.695; C 1.963 -2.767 -0.867; C 1.524 -2.613 0.453; C 1.921 -3.675 1.505; F 0.820 -4.257 2.003; F 2.705 -4.638 0.994; F 2.583 -3.093 2.514; O 0.814 -1.684 0.920; H 2.574 -3.625 -1.136", "run_times": ["ωB97X-D3(BJ) relaxations of a neutral species, with its vibrations, and its single points in four functionals and with spin–orbit coupling, and its ions at that structure, its Hartree–Fock orbitals and its dipole in small fields, in PySCF (15 atoms): 999 s on 16 vCPUs (AMD EPYC).", "ωB97X-D3(BJ) single points of a neutral and its cation, with the neutral's Hartree–Fock orbitals and G0W0 levels, in PySCF (15 atoms): 412 s on 16 vCPUs (Intel Xeon)."]}